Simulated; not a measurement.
{"material": "amorphous Hf₀.₉P₀.₁O₂.₀₅ on GaN", "family": "amorphous insulators on GaN and silicon carbide", "design": {"channel": "GaN", "host": "Hf", "guest": "P", "share": 0.1, "nitrogen": 0}, "what": "one periodic stack of amorphous Hf₀.₉P₀.₁O₂.₀₅ and GaN(0001), with two interfaces", "formula": "Ga120Hf32H18N120O83P4", "method": "Quenched from the melt with the learned potential PET-MAD, and partly relaxed in r²SCAN with the channel's inner planes held. The barriers use this stack's line-up, HSE06 edges for the channel, and dielectric-dependent PBE0 edges for the vibrating glass. The channel is two mirrored halves, whose backs are capped with hydrogen and face each other across a gap.", "check_against_measurements": {"summary": "Barriers for holes were compared with 18 photoemission values from three groups, mostly of simple oxides on GaN. A change of insulator within one group's values was 0.63 eV off, against 1.03 eV for predicting no change, but among the metal oxides alone it was hardly better than predicting no change. Barriers for electrons failed the same check (1.6 eV off, no better than no change), and oxynitrides, the interface's own dipole and the other properties are unchecked.", "properties": {"barrier for holes": {"bar": "missed, with an error in a change of 0.63 eV, where 0.5 was allowed and predicting no change gives 1.03", "least_change_taken_as_resolved": "0.65 eV"}}, "failed": {"barrier for electrons": "an error in a change of 1.63 eV, against a bar of 0.50 and 1.60 for predicting no change"}}, "known_limit": "Against 12 measured cases on GaN and SiC, ten of this method's conduction edges were within about 0.8 eV, as often high as low. MgO's was about 3 eV too low, and that of an oxide of Al and Ti 1.5 eV too high. So a change in the barrier for electrons between insulators was no better than predicting none.", "caveats": ["By our own rule, a cell is partly crystallised if its cations' strongest Bragg peak is over half a perfect crystal's. Glassy ones have 0.15 to 0.4 of it, and some lie between.", "The hybrid's gaps of these glasses can miss those of real films by about 2 eV either way. Silica's is 9.9 eV against a measured 8.9 (Afanas'ev and Stesmans, 2000), and MgO's barriers on GaN are 2.3 eV for holes and 0.1 for electrons, against a measured 1.2 and 2.8 (Supardan and colleagues, 2019)."], "against_photoemission": "This very pair wasn't compared. In the check's HfO₂ on GaN, the barrier for holes is 0.31 eV above the median of 2 series of measurements (whose values span 1.3 eV). This design may miss by another amount.", "quench_ps": 13.8, "partly_crystallised": false, "strongest_bragg_peak_of_the_cations": 0.287, "barriers_ev": {"electrons": 1.8, "holes": 1.44}, "r2scan_gap_at_one_k_point_ev": 2.227, "largest_force_left_ev_angstrom": 0.246, "structure_from_learned_potential": {"lattice_angstrom": [[9.567, 5.524, 0.0], [-9.567, 5.524, 0.0], [0.0, 0.0, 46.174]], "sites_fractional": [["Ga", 0.9972, 0.503, 0.6063], ["Ga", 0.1663, 0.8326, 0.6055], ["Ga", 0.994, 0.9957, 0.6083], ["Ga", 0.1585, 0.327, 0.6076], ["Ga", 0.3273, 0.6591, 0.6085], ["Ga", 0.3226, 0.1655, 0.6053], ["Ga", 0.4955, 0.5034, 0.61], ["Ga", 0.6667, 0.8339, 0.6091], ["Ga", 0.4944, 0.9948, 0.6064], ["Ga", 0.6543, 0.3261, 0.6061], ["Ga", 0.8253, 0.6631, 0.608], ["Ga", 0.8272, 0.1681, 0.6096], ["N", 0.1666, 0.6656, 0.5928], ["N", 0.3293, 0.0001, 0.5925], ["N", 0.1553, 0.1613, 0.5926], ["N", 0.3273, 0.4937, 0.5941], ["N", 0.4962, 0.8272, 0.5947], ["N", 0.4911, 0.3355, 0.5934], ["N", 0.6617, 0.6664, 0.5938], ["N", 0.8296, 0.0017, 0.5949], ["N", 0.6609, 0.1636, 0.5932], ["N", 0.8254, 0.4956, 0.5944], ["N", 0.9951, 0.8282, 0.5941], ["N", 0.9943, 0.334, 0.5944], ["Ga", 0.1675, 0.6665, 0.5509], ["Ga", 0.3332, 0.0001, 0.5508], ["Ga", 0.1648, 0.166, 0.551], ["Ga", 0.3332, 0.499, 0.5519], ["Ga", 0.4997, 0.8319, 0.552], ["Ga", 0.4987, 0.3346, 0.5514], ["Ga", 0.6655, 0.6665, 0.5518], ["Ga", 0.8327, 0.0003, 0.5523], ["Ga", 0.6666, 0.1663, 0.5513], ["Ga", 0.8323, 0.4997, 0.5516], ["Ga", 0.9991, 0.8328, 0.5516], ["Ga", 0.9991, 0.333, 0.5519], ["N", 0.0, 0.5, 0.5375], ["N", 0.1667, 0.8333, 0.5375], ["N", 0.0, 0.0, 0.5375], ["N", 0.1667, 0.3333, 0.5375], ["N", 0.3333, 0.6667, 0.5375], ["N", 0.3333, 0.1667, 0.5375], ["N", 0.5, 0.5, 0.5375], ["N", 0.6667, 0.8333, 0.5375], ["N", 0.5, 0.0, 0.5375], ["N", 0.6667, 0.3333, 0.5375], ["N", 0.8333, 0.6667, 0.5375], ["N", 0.8333, 0.1667, 0.5375], ["Ga", 0.0, 0.5, 0.4952], ["Ga", 0.1667, 0.8333, 0.4952], ["Ga", 0.0, 0.0, 0.4952], ["Ga", 0.1667, 0.3333, 0.4952], ["Ga", 0.3333, 0.6667, 0.4952], ["Ga", 0.3333, 0.1667, 0.4952], ["Ga", 0.5, 0.5, 0.4952], ["Ga", 0.6667, 0.8333, 0.4952], ["Ga", 0.5, 0.0, 0.4952], ["Ga", 0.6667, 0.3333, 0.4952], ["Ga", 0.8333, 0.6667, 0.4952], ["Ga", 0.8333, 0.1667, 0.4952], ["N", 0.1667, 0.6667, 0.4813], ["N", 0.3333, 1.0, 0.4813], ["N", 0.1667, 0.1667, 0.4813], ["N", 0.3333, 0.5, 0.4813], ["N", 0.5, 0.8333, 0.4813], ["N", 0.5, 0.3333, 0.4813], ["N", 0.6667, 0.6667, 0.4813], ["N", 0.8333, 1.0, 0.4813], ["N", 0.6667, 0.1667, 0.4813], ["N", 0.8333, 0.5, 0.4813], ["N", 0.0, 0.8333, 0.4813], ["N", 1.0, 0.3333, 0.4813], ["Ga", 0.1667, 0.6667, 0.4389], ["Ga", 0.3333, 1.0, 0.4389], ["Ga", 0.1667, 0.1667, 0.4389], ["Ga", 0.3333, 0.5, 0.4389], ["Ga", 0.5, 0.8333, 0.4389], ["Ga", 0.5, 0.3333, 0.4389], ["Ga", 0.6667, 0.6667, 0.4389], ["Ga", 0.8333, 1.0, 0.4389], ["Ga", 0.6667, 0.1667, 0.4389], ["Ga", 0.8333, 0.5, 0.4389], ["Ga", 0.0, 0.8333, 0.4389], ["Ga", 1.0, 0.3333, 0.4389], ["N", 0.0, 0.5, 0.425], ["N", 0.1667, 0.8333, 0.425], ["N", 0.0, 0.0, 0.425], ["N", 0.1667, 0.3333, 0.425], ["N", 0.3333, 0.6667, 0.425], ["N", 0.3333, 0.1667, 0.425], ["N", 0.5, 0.5, 0.425], ["N", 0.6667, 0.8333, 0.425], ["N", 0.5, 0.0, 0.425], ["N", 0.6667, 0.3333, 0.425], ["N", 0.8333, 0.6667, 0.425], ["N", 0.8333, 0.1667, 0.425], ["Ga", 0.0, 0.5, 0.3827], ["Ga", 0.1667, 0.8333, 0.3827], ["Ga", 0.0, 0.0, 0.3827], ["Ga", 0.1667, 0.3333, 0.3827], ["Ga", 0.3333, 0.6667, 0.3827], ["Ga", 0.3333, 0.1667, 0.3827], ["Ga", 0.5, 0.5, 0.3827], ["Ga", 0.6667, 0.8333, 0.3827], ["Ga", 0.5, 0.0, 0.3827], ["Ga", 0.6667, 0.3333, 0.3827], ["Ga", 0.8333, 0.6667, 0.3827], ["Ga", 0.8333, 0.1667, 0.3827], ["N", 0.1667, 0.6667, 0.3688], ["N", 0.3333, 1.0, 0.3688], ["N", 0.1667, 0.1667, 0.3688], ["N", 0.3333, 0.5, 0.3688], ["N", 0.5, 0.8333, 0.3688], ["N", 0.5, 0.3333, 0.3688], ["N", 0.6667, 0.6667, 0.3688], ["N", 0.8333, 1.0, 0.3688], ["N", 0.6667, 0.1667, 0.3688], ["N", 0.8333, 0.5, 0.3688], ["N", 0.0, 0.8333, 0.3688], ["N", 1.0, 0.3333, 0.3688], ["H", 0.3333, 1.0, 0.3467], ["H", 0.1667, 0.1667, 0.3467], ["H", 0.3333, 0.5, 0.3467], ["H", 0.5, 0.8333, 0.3467], ["H", 0.6667, 0.6667, 0.3467], ["H", 0.6667, 0.1667, 0.3467], ["H", 0.8333, 0.5, 0.3467], ["H", 0.0, 0.8333, 0.3467], ["H", 1.0, 0.3333, 0.3467], ["Ga", 0.9975, 0.4975, 0.0], ["Ga", 0.1649, 0.8312, 0.0007], ["Ga", 0.997, 0.9967, 0.9979], ["Ga", 0.1666, 0.3355, 0.0001], ["Ga", 0.3295, 0.6638, 0.9998], ["Ga", 0.3315, 0.1679, 0.0015], ["Ga", 0.5, 0.4997, 0.0021], ["Ga", 0.6677, 0.8305, 0.9971], ["Ga", 0.4984, 0.0009, 0.0064], ["Ga", 0.6666, 0.339, 0.9997], ["Ga", 0.8358, 0.6697, 0.0002], ["Ga", 0.8361, 0.1661, 0.9976], ["N", 0.1648, 0.6628, 0.014], ["N", 0.332, 0.0001, 0.0148], ["N", 0.1616, 0.1648, 0.0132], ["N", 0.334, 0.5019, 0.0145], ["N", 0.5009, 0.833, 0.0124], ["N", 0.5007, 0.3339, 0.0153], ["N", 0.6679, 0.6684, 0.0138], ["N", 0.8287, 0.9975, 0.0125], ["N", 0.6678, 0.1693, 0.0119], ["N", 0.8335, 0.5015, 0.0141], ["N", 0.0014, 0.8344, 0.0143], ["N", 0.9968, 0.3316, 0.0143], ["Ga", 0.1661, 0.6655, 0.0562], ["Ga", 0.3318, 1.0, 0.0572], ["Ga", 0.1649, 0.1661, 0.0557], ["Ga", 0.333, 0.4998, 0.0564], ["Ga", 0.5007, 0.8315, 0.0563], ["Ga", 0.5005, 0.3336, 0.0568], ["Ga", 0.6674, 0.6674, 0.056], ["Ga", 0.8329, 0.9997, 0.0551], ["Ga", 0.6694, 0.1691, 0.0561], ["Ga", 0.8339, 0.5008, 0.0561], ["Ga", 1.0, 0.8338, 0.0561], ["Ga", 0.9997, 0.3332, 0.056], ["N", 0.0, 0.5, 0.0701], ["N", 0.1667, 0.8333, 0.0701], ["N", 0.0, 0.0, 0.0701], ["N", 0.1667, 0.3333, 0.0701], ["N", 0.3333, 0.6667, 0.0701], ["N", 0.3333, 0.1667, 0.0701], ["N", 0.5, 0.5, 0.0701], ["N", 0.6667, 0.8333, 0.0701], ["N", 0.5, 0.0, 0.0701], ["N", 0.6667, 0.3333, 0.0701], ["N", 0.8333, 0.6667, 0.0701], ["N", 0.8333, 0.1667, 0.0701], ["Ga", 0.0, 0.5, 0.1125], ["Ga", 0.1667, 0.8333, 0.1125], ["Ga", 0.0, 0.0, 0.1125], ["Ga", 0.1667, 0.3333, 0.1125], ["Ga", 0.3333, 0.6667, 0.1125], ["Ga", 0.3333, 0.1667, 0.1125], ["Ga", 0.5, 0.5, 0.1125], ["Ga", 0.6667, 0.8333, 0.1125], ["Ga", 0.5, 0.0, 0.1125], ["Ga", 0.6667, 0.3333, 0.1125], ["Ga", 0.8333, 0.6667, 0.1125], ["Ga", 0.8333, 0.1667, 0.1125], ["N", 0.1667, 0.6667, 0.1264], ["N", 0.3333, 1.0, 0.1264], ["N", 0.1667, 0.1667, 0.1264], ["N", 0.3333, 0.5, 0.1264], ["N", 0.5, 0.8333, 0.1264], ["N", 0.5, 0.3333, 0.1264], ["N", 0.6667, 0.6667, 0.1264], ["N", 0.8333, 1.0, 0.1264], ["N", 0.6667, 0.1667, 0.1264], ["N", 0.8333, 0.5, 0.1264], ["N", 0.0, 0.8333, 0.1264], ["N", 1.0, 0.3333, 0.1264], ["Ga", 0.1667, 0.6667, 0.1687], ["Ga", 0.3333, 1.0, 0.1687], ["Ga", 0.1667, 0.1667, 0.1687], ["Ga", 0.3333, 0.5, 0.1687], ["Ga", 0.5, 0.8333, 0.1687], ["Ga", 0.5, 0.3333, 0.1687], ["Ga", 0.6667, 0.6667, 0.1687], ["Ga", 0.8333, 1.0, 0.1687], ["Ga", 0.6667, 0.1667, 0.1687], ["Ga", 0.8333, 0.5, 0.1687], ["Ga", 0.0, 0.8333, 0.1687], ["Ga", 1.0, 0.3333, 0.1687], ["N", 0.0, 0.5, 0.1826], ["N", 0.1667, 0.8333, 0.1826], ["N", 0.0, 0.0, 0.1826], ["N", 0.1667, 0.3333, 0.1826], ["N", 0.3333, 0.6667, 0.1826], ["N", 0.3333, 0.1667, 0.1826], ["N", 0.5, 0.5, 0.1826], ["N", 0.6667, 0.8333, 0.1826], ["N", 0.5, 0.0, 0.1826], ["N", 0.6667, 0.3333, 0.1826], ["N", 0.8333, 0.6667, 0.1826], ["N", 0.8333, 0.1667, 0.1826], ["Ga", 0.0, 0.5, 0.225], ["Ga", 0.1667, 0.8333, 0.225], ["Ga", 0.0, 0.0, 0.225], ["Ga", 0.1667, 0.3333, 0.225], ["Ga", 0.3333, 0.6667, 0.225], ["Ga", 0.3333, 0.1667, 0.225], ["Ga", 0.5, 0.5, 0.225], ["Ga", 0.6667, 0.8333, 0.225], ["Ga", 0.5, 0.0, 0.225], ["Ga", 0.6667, 0.3333, 0.225], ["Ga", 0.8333, 0.6667, 0.225], ["Ga", 0.8333, 0.1667, 0.225], ["N", 0.1667, 0.6667, 0.2389], ["N", 0.3333, 1.0, 0.2389], ["N", 0.1667, 0.1667, 0.2389], ["N", 0.3333, 0.5, 0.2389], ["N", 0.5, 0.8333, 0.2389], ["N", 0.5, 0.3333, 0.2389], ["N", 0.6667, 0.6667, 0.2389], ["N", 0.8333, 1.0, 0.2389], ["N", 0.6667, 0.1667, 0.2389], ["N", 0.8333, 0.5, 0.2389], ["N", 0.0, 0.8333, 0.2389], ["N", 1.0, 0.3333, 0.2389], ["H", 0.3333, 1.0, 0.2609], ["H", 0.1667, 0.1667, 0.2609], ["H", 0.3333, 0.5, 0.2609], ["H", 0.5, 0.8333, 0.2609], ["H", 0.6667, 0.6667, 0.2609], ["H", 0.6667, 0.1667, 0.2609], ["H", 0.8333, 0.5, 0.2609], ["H", 0.0, 0.8333, 0.2609], ["H", 1.0, 0.3333, 0.2609], ["O", 0.7973, 0.6514, 0.6476], ["O", 0.0734, 0.0937, 0.7912], ["O", 0.5746, 0.1481, 0.6996], ["Hf", 0.1733, 0.4283, 0.6793], ["O", 0.3827, 0.8011, 0.8432], ["O", 0.6609, 0.4021, 0.9069], ["O", 0.47, 0.8347, 0.7025], ["Hf", 0.8389, 0.5229, 0.9346], ["O", 0.5222, 0.5281, 0.759], ["Hf", 0.7935, 0.2285, 0.6875], ["O", 0.1788, 0.6519, 0.6871], ["O", 0.9594, 0.9558, 0.9599], ["Hf", 0.2751, 0.7789, 0.9319], ["Hf", 0.841, 0.3784, 0.7842], ["O", 0.166, 0.3721, 0.9618], ["O", 0.9002, 0.9831, 0.9013], ["O", 0.8442, 0.216, 0.861], ["Hf", 0.008, 0.3322, 0.9378], ["O", 0.7866, 0.4126, 0.6852], ["Hf", 0.0982, 0.7555, 0.7669], ["O", 0.7588, 0.6078, 0.7059], ["O", 0.9637, 0.3057, 0.7916], ["O", 0.2035, 0.2777, 0.6999], ["Hf", 0.6257, 0.542, 0.8835], ["O", 0.9228, 0.946, 0.8336], ["Hf", 0.7397, 0.3006, 0.8755], ["O", 0.8245, 0.6621, 0.9051], ["O", 0.653, 0.7934, 0.9559], ["O", 0.676, 0.8281, 0.6499], ["O", 0.4348, 0.9817, 0.9303], ["O", 0.4539, 0.3354, 0.8121], ["Hf", 0.2753, 0.9082, 0.8391], ["O", 0.8109, 0.1854, 0.6482], ["Hf", 0.3621, 0.7025, 0.8022], ["O", 0.7354, 0.6206, 0.7907], ["O", 0.4005, 0.1713, 0.9065], ["O", 0.6598, 0.2959, 0.8063], ["O", 0.5771, 0.3209, 0.8549], ["O", 0.9944, 0.381, 0.6981], ["O", 0.3264, 0.6235, 0.6482], ["O", 0.1816, 0.8155, 0.6458], ["O", 0.9012, 0.4101, 0.9044], ["O", 0.8545, 0.4916, 0.8521], ["O", 0.4927, 0.4961, 0.962], ["P", 0.4351, 0.0563, 0.9021], ["Hf", 0.6404, 0.9263, 0.7325], ["Hf", 0.9126, 0.5424, 0.7159], ["O", 0.5795, 0.1118, 0.8883], ["O", 0.3938, 0.2112, 0.7501], ["O", 0.3179, 0.9387, 0.8835], ["P", 0.0483, 0.9842, 0.8136], ["O", 0.2155, 0.3404, 0.7579], ["Hf", 0.2334, 0.3983, 0.8697], ["O", 0.6848, 0.9269, 0.8623], ["O", 0.6683, 0.371, 0.9597], ["O", 0.1707, 0.5287, 0.8587], ["O", 0.974, 0.4826, 0.9594], ["O", 0.0921, 0.6699, 0.912], ["O", 0.6952, 0.6137, 0.8431], ["O", 0.7285, 0.8483, 0.7584], ["Hf", 0.0405, 0.5809, 0.874], ["Hf", 0.6437, 0.4707, 0.6725], ["O", 0.4409, 0.1008, 0.8259], ["O", 0.293, 0.1426, 0.6448], ["Hf", 0.4263, 0.0709, 0.7324], ["O", 0.3066, 0.502, 0.8061], ["O", 0.3514, 0.1862, 0.9631], ["O", 0.5582, 0.0276, 0.753], ["O", 0.1385, 0.2998, 0.6469], ["Hf", 0.8826, 0.0586, 0.8647], ["O", 0.0971, 0.5988, 0.7442], ["P", 0.0967, 0.6863, 0.6643], ["O", 0.8562, 0.1779, 0.9581], ["P", 0.527, 0.2594, 0.8242], ["O", 0.9856, 0.9715, 0.648], ["O", 0.2943, 0.0551, 0.6962], ["O", 0.1262, 0.2523, 0.8418], ["O", 0.0703, 0.7471, 0.8494], ["O", 0.347, 0.5554, 0.7056], ["O", 0.4503, 0.5382, 0.8578], ["Hf", 0.4776, 0.6344, 0.9342], ["O", 0.0232, 0.5505, 0.6461], ["O", 0.262, 0.8677, 0.74], ["O", 0.6655, 0.764, 0.7043], ["O", 0.1904, 0.8237, 0.9628], ["O", 0.0082, 0.8424, 0.7979], ["Hf", 0.8313, 0.8316, 0.9311], ["O", 0.8389, 0.6705, 0.96], ["Hf", 0.5008, 0.7021, 0.673], ["Hf", 0.4502, 0.1259, 0.6654], ["O", 0.8027, 0.3889, 0.7443], ["O", 0.178, 0.0224, 0.8315], ["O", 0.1055, 0.3166, 0.9021], ["O", 0.5447, 0.7328, 0.8169], ["O", 0.9215, 0.698, 0.7457], ["Hf", 0.5412, 0.5526, 0.8077], ["O", 0.5131, 0.5335, 0.651], ["O", 0.5971, 0.3055, 0.6448], ["O", 0.7877, 0.0783, 0.7116], ["O", 0.3477, 0.6799, 0.9591], ["O", 0.2418, 0.8018, 0.8003], ["Hf", 0.3714, 0.3642, 0.7329], ["O", 0.9582, 0.577, 0.7961], ["O", 0.4385, 0.4503, 0.9093], ["O", 0.9898, 0.9504, 0.7017], ["O", 0.4763, 0.9896, 0.6454], ["O", 0.6273, 0.7139, 0.9013], ["O", 0.3884, 0.7054, 0.9031], ["Hf", 0.512, 0.7531, 0.865], ["Hf", 0.1377, 0.3039, 0.7962], ["Hf", 0.8411, 0.8124, 0.6766], ["O", 0.9998, 0.7119, 0.6838], ["Hf", 0.2987, 0.7005, 0.7258], ["O", 0.4885, 0.3638, 0.6984], ["Hf", 0.8787, 0.6587, 0.8245], ["Hf", 0.4826, 0.3278, 0.9381], ["O", 0.4112, 0.7307, 0.7609], ["Hf", 0.7217, 0.6781, 0.7463], ["Hf", 0.146, 0.0973, 0.6786]]}, "structure_after_r2scan": {"lattice_angstrom": [[9.567, 5.524, 0.0], [-9.567, 5.524, 0.0], [0.0, 0.0, 46.174]], "sites_fractional": [["Ga", 0.0011, 0.5023, 0.6066], ["Ga", 0.169, 0.8302, 0.6081], ["Ga", 0.9999, 0.0033, 0.6082], ["Ga", 0.1652, 0.3356, 0.6075], ["Ga", 0.3361, 0.6681, 0.606], ["Ga", 0.3262, 0.1646, 0.6066], ["Ga", 0.4987, 0.5035, 0.6103], ["Ga", 0.6654, 0.8369, 0.6084], ["Ga", 0.4991, 0.0008, 0.6064], ["Ga", 0.66, 0.3309, 0.6061], ["Ga", 0.8303, 0.6695, 0.6101], ["Ga", 0.8313, 0.1701, 0.6079], ["N", 0.1683, 0.6669, 0.5929], ["N", 0.3288, 0.9982, 0.5933], ["N", 0.1623, 0.1676, 0.5934], ["N", 0.3342, 0.4992, 0.5937], ["N", 0.5023, 0.8368, 0.5929], ["N", 0.4933, 0.335, 0.5938], ["N", 0.6658, 0.6687, 0.5947], ["N", 0.833, 0.0025, 0.5945], ["N", 0.6657, 0.1689, 0.5928], ["N", 0.8309, 0.5025, 0.5954], ["N", 0.0003, 0.8328, 0.5958], ["N", 0.9987, 0.3357, 0.5936], ["Ga", 0.1674, 0.6671, 0.5511], ["Ga", 0.3326, 0.9995, 0.5514], ["Ga", 0.1659, 0.1668, 0.5514], ["Ga", 0.3341, 0.4995, 0.5517], ["Ga", 0.501, 0.8341, 0.5512], ["Ga", 0.4985, 0.3342, 0.5517], ["Ga", 0.6662, 0.6666, 0.5523], ["Ga", 0.8331, 0.0002, 0.552], ["Ga", 0.6668, 0.1668, 0.5511], ["Ga", 0.833, 0.5009, 0.5521], ["Ga", 1.0, 0.833, 0.5524], ["Ga", 0.9999, 0.3334, 0.5515], ["N", 0.0, 0.5, 0.5375], ["N", 0.1667, 0.8333, 0.5375], ["N", 0.0, 0.0, 0.5375], ["N", 0.1667, 0.3333, 0.5375], ["N", 0.3333, 0.6667, 0.5375], ["N", 0.3333, 0.1667, 0.5375], ["N", 0.5, 0.5, 0.5375], ["N", 0.6667, 0.8333, 0.5375], ["N", 0.5, 0.0, 0.5375], ["N", 0.6667, 0.3333, 0.5375], ["N", 0.8333, 0.6667, 0.5375], ["N", 0.8333, 0.1667, 0.5375], ["Ga", 0.0, 0.5, 0.4952], ["Ga", 0.1667, 0.8333, 0.4952], ["Ga", 0.0, 0.0, 0.4952], ["Ga", 0.1667, 0.3333, 0.4952], ["Ga", 0.3333, 0.6667, 0.4952], ["Ga", 0.3333, 0.1667, 0.4952], ["Ga", 0.5, 0.5, 0.4952], ["Ga", 0.6667, 0.8333, 0.4952], ["Ga", 0.5, 0.0, 0.4952], ["Ga", 0.6667, 0.3333, 0.4952], ["Ga", 0.8333, 0.6667, 0.4952], ["Ga", 0.8333, 0.1667, 0.4952], ["N", 0.1667, 0.6667, 0.4813], ["N", 0.3333, 1.0, 0.4813], ["N", 0.1667, 0.1667, 0.4813], ["N", 0.3333, 0.5, 0.4813], ["N", 0.5, 0.8333, 0.4813], ["N", 0.5, 0.3333, 0.4813], ["N", 0.6667, 0.6667, 0.4813], ["N", 0.8333, 1.0, 0.4813], ["N", 0.6667, 0.1667, 0.4813], ["N", 0.8333, 0.5, 0.4813], ["N", 0.0, 0.8333, 0.4813], ["N", 1.0, 0.3333, 0.4813], ["Ga", 0.1667, 0.6667, 0.4389], ["Ga", 0.3333, 1.0, 0.4389], ["Ga", 0.1667, 0.1667, 0.4389], ["Ga", 0.3333, 0.5, 0.4389], ["Ga", 0.5, 0.8333, 0.4389], ["Ga", 0.5, 0.3333, 0.4389], ["Ga", 0.6667, 0.6667, 0.4389], ["Ga", 0.8333, 1.0, 0.4389], ["Ga", 0.6667, 0.1667, 0.4389], ["Ga", 0.8333, 0.5, 0.4389], ["Ga", 0.0, 0.8333, 0.4389], ["Ga", 1.0, 0.3333, 0.4389], ["N", 0.0, 0.5, 0.425], ["N", 0.1667, 0.8333, 0.425], ["N", 0.0, 0.0, 0.425], ["N", 0.1667, 0.3333, 0.425], ["N", 0.3333, 0.6667, 0.425], ["N", 0.3333, 0.1667, 0.425], ["N", 0.5, 0.5, 0.425], ["N", 0.6667, 0.8333, 0.425], ["N", 0.5, 0.0, 0.425], ["N", 0.6667, 0.3333, 0.425], ["N", 0.8333, 0.6667, 0.425], ["N", 0.8333, 0.1667, 0.425], ["Ga", 0.0, 0.5, 0.3827], ["Ga", 0.1667, 0.8333, 0.3827], ["Ga", 0.0, 0.0, 0.3827], ["Ga", 0.1667, 0.3333, 0.3827], ["Ga", 0.3333, 0.6667, 0.3827], ["Ga", 0.3333, 0.1667, 0.3827], ["Ga", 0.5, 0.5, 0.3827], ["Ga", 0.6667, 0.8333, 0.3827], ["Ga", 0.5, 0.0, 0.3827], ["Ga", 0.6667, 0.3333, 0.3827], ["Ga", 0.8333, 0.6667, 0.3827], ["Ga", 0.8333, 0.1667, 0.3827], ["N", 0.1667, 0.6667, 0.3688], ["N", 0.3333, 1.0, 0.3688], ["N", 0.1667, 0.1667, 0.3688], ["N", 0.3333, 0.5, 0.3688], ["N", 0.5, 0.8333, 0.3688], ["N", 0.5, 0.3333, 0.3688], ["N", 0.6667, 0.6667, 0.3688], ["N", 0.8333, 1.0, 0.3688], ["N", 0.6667, 0.1667, 0.3688], ["N", 0.8333, 0.5, 0.3688], ["N", 0.0, 0.8333, 0.3688], ["N", 1.0, 0.3333, 0.3688], ["H", 0.3333, 1.0, 0.3467], ["H", 0.1667, 0.1667, 0.3467], ["H", 0.3333, 0.5, 0.3467], ["H", 0.5, 0.8333, 0.3467], ["H", 0.6667, 0.6667, 0.3467], ["H", 0.6667, 0.1667, 0.3467], ["H", 0.8333, 0.5, 0.3467], ["H", 0.0, 0.8333, 0.3467], ["H", 1.0, 0.3333, 0.3467], ["Ga", 0.0011, 0.4979, 0.0007], ["Ga", 0.1671, 0.8303, 0.9994], ["Ga", 0.9998, 0.9966, 0.9977], ["Ga", 0.1705, 0.3352, 0.9993], ["Ga", 0.3322, 0.6638, 0.9994], ["Ga", 0.3335, 0.1675, 0.0016], ["Ga", 0.5026, 0.4998, 0.0027], ["Ga", 0.6704, 0.8302, 0.9969], ["Ga", 0.5007, 0.001, 0.0049], ["Ga", 0.67, 0.3393, 0.0005], ["Ga", 0.8382, 0.6696, 0.0003], ["Ga", 0.8397, 0.1668, 0.9971], ["N", 0.1684, 0.6638, 0.014], ["N", 0.3336, 0.9986, 0.0143], ["N", 0.1638, 0.165, 0.0132], ["N", 0.3355, 0.5016, 0.0145], ["N", 0.5034, 0.8334, 0.0121], ["N", 0.5031, 0.3335, 0.0156], ["N", 0.6709, 0.6691, 0.014], ["N", 0.8314, 0.9979, 0.0122], ["N", 0.6707, 0.1688, 0.0119], ["N", 0.8371, 0.5023, 0.0144], ["N", 0.0048, 0.8346, 0.014], ["N", 0.001, 0.3316, 0.014], ["Ga", 0.1667, 0.6661, 0.0561], ["Ga", 0.3319, 0.9995, 0.0568], ["Ga", 0.165, 0.1663, 0.0556], ["Ga", 0.3327, 0.4997, 0.0563], ["Ga", 0.5009, 0.8318, 0.056], ["Ga", 0.5006, 0.3335, 0.057], ["Ga", 0.6679, 0.6677, 0.0561], ["Ga", 0.8331, 0.9997, 0.0549], ["Ga", 0.6693, 0.1685, 0.056], ["Ga", 0.8343, 0.5011, 0.0563], ["Ga", 0.0007, 0.834, 0.0559], ["Ga", 0.0003, 0.333, 0.0558], ["N", 0.0, 0.5, 0.0701], ["N", 0.1667, 0.8333, 0.0701], ["N", 0.0, 0.0, 0.0701], ["N", 0.1667, 0.3333, 0.0701], ["N", 0.3333, 0.6667, 0.0701], ["N", 0.3333, 0.1667, 0.0701], ["N", 0.5, 0.5, 0.0701], ["N", 0.6667, 0.8333, 0.0701], ["N", 0.5, 0.0, 0.0701], ["N", 0.6667, 0.3333, 0.0701], ["N", 0.8333, 0.6667, 0.0701], ["N", 0.8333, 0.1667, 0.0701], ["Ga", 0.0, 0.5, 0.1125], ["Ga", 0.1667, 0.8333, 0.1125], ["Ga", 0.0, 0.0, 0.1125], ["Ga", 0.1667, 0.3333, 0.1125], ["Ga", 0.3333, 0.6667, 0.1125], ["Ga", 0.3333, 0.1667, 0.1125], ["Ga", 0.5, 0.5, 0.1125], ["Ga", 0.6667, 0.8333, 0.1125], ["Ga", 0.5, 0.0, 0.1125], ["Ga", 0.6667, 0.3333, 0.1125], ["Ga", 0.8333, 0.6667, 0.1125], ["Ga", 0.8333, 0.1667, 0.1125], ["N", 0.1667, 0.6667, 0.1264], ["N", 0.3333, 1.0, 0.1264], ["N", 0.1667, 0.1667, 0.1264], ["N", 0.3333, 0.5, 0.1264], ["N", 0.5, 0.8333, 0.1264], ["N", 0.5, 0.3333, 0.1264], ["N", 0.6667, 0.6667, 0.1264], ["N", 0.8333, 1.0, 0.1264], ["N", 0.6667, 0.1667, 0.1264], ["N", 0.8333, 0.5, 0.1264], ["N", 0.0, 0.8333, 0.1264], ["N", 1.0, 0.3333, 0.1264], ["Ga", 0.1667, 0.6667, 0.1687], ["Ga", 0.3333, 1.0, 0.1687], ["Ga", 0.1667, 0.1667, 0.1687], ["Ga", 0.3333, 0.5, 0.1687], ["Ga", 0.5, 0.8333, 0.1687], ["Ga", 0.5, 0.3333, 0.1687], ["Ga", 0.6667, 0.6667, 0.1687], ["Ga", 0.8333, 1.0, 0.1687], ["Ga", 0.6667, 0.1667, 0.1687], ["Ga", 0.8333, 0.5, 0.1687], ["Ga", 0.0, 0.8333, 0.1687], ["Ga", 1.0, 0.3333, 0.1687], ["N", 0.0, 0.5, 0.1826], ["N", 0.1667, 0.8333, 0.1826], ["N", 0.0, 0.0, 0.1826], ["N", 0.1667, 0.3333, 0.1826], ["N", 0.3333, 0.6667, 0.1826], ["N", 0.3333, 0.1667, 0.1826], ["N", 0.5, 0.5, 0.1826], ["N", 0.6667, 0.8333, 0.1826], ["N", 0.5, 0.0, 0.1826], ["N", 0.6667, 0.3333, 0.1826], ["N", 0.8333, 0.6667, 0.1826], ["N", 0.8333, 0.1667, 0.1826], ["Ga", 0.0, 0.5, 0.225], ["Ga", 0.1667, 0.8333, 0.225], ["Ga", 0.0, 0.0, 0.225], ["Ga", 0.1667, 0.3333, 0.225], ["Ga", 0.3333, 0.6667, 0.225], ["Ga", 0.3333, 0.1667, 0.225], ["Ga", 0.5, 0.5, 0.225], ["Ga", 0.6667, 0.8333, 0.225], ["Ga", 0.5, 0.0, 0.225], ["Ga", 0.6667, 0.3333, 0.225], ["Ga", 0.8333, 0.6667, 0.225], ["Ga", 0.8333, 0.1667, 0.225], ["N", 0.1667, 0.6667, 0.2389], ["N", 0.3333, 1.0, 0.2389], ["N", 0.1667, 0.1667, 0.2389], ["N", 0.3333, 0.5, 0.2389], ["N", 0.5, 0.8333, 0.2389], ["N", 0.5, 0.3333, 0.2389], ["N", 0.6667, 0.6667, 0.2389], ["N", 0.8333, 1.0, 0.2389], ["N", 0.6667, 0.1667, 0.2389], ["N", 0.8333, 0.5, 0.2389], ["N", 0.0, 0.8333, 0.2389], ["N", 1.0, 0.3333, 0.2389], ["H", 0.3333, 1.0, 0.2609], ["H", 0.1667, 0.1667, 0.2609], ["H", 0.3333, 0.5, 0.2609], ["H", 0.5, 0.8333, 0.2609], ["H", 0.6667, 0.6667, 0.2609], ["H", 0.6667, 0.1667, 0.2609], ["H", 0.8333, 0.5, 0.2609], ["H", 0.0, 0.8333, 0.2609], ["H", 1.0, 0.3333, 0.2609], ["O", 0.8129, 0.6756, 0.6516], ["O", 0.0861, 0.0613, 0.7917], ["O", 0.5876, 0.1276, 0.7003], ["Hf", 0.1685, 0.3944, 0.6856], ["O", 0.3949, 0.7942, 0.8466], ["O", 0.6696, 0.3979, 0.9082], ["O", 0.4761, 0.8117, 0.7071], ["Hf", 0.8486, 0.5242, 0.9346], ["O", 0.5297, 0.5079, 0.7614], ["Hf", 0.7965, 0.209, 0.6862], ["O", 0.1995, 0.6216, 0.6856], ["O", 0.9649, 0.9571, 0.9597], ["Hf", 0.2775, 0.7721, 0.9307], ["Hf", 0.8452, 0.3451, 0.7876], ["O", 0.1728, 0.3642, 0.9603], ["O", 0.9121, 0.9845, 0.9009], ["O", 0.8565, 0.2107, 0.8638], ["Hf", 0.0161, 0.3401, 0.9375], ["O", 0.7864, 0.3931, 0.6862], ["Hf", 0.1074, 0.7294, 0.7688], ["O", 0.7391, 0.5542, 0.7147], ["O", 0.9746, 0.2761, 0.791], ["O", 0.2048, 0.2435, 0.7015], ["Hf", 0.6344, 0.535, 0.8848], ["O", 0.9239, 0.9232, 0.8336], ["Hf", 0.7384, 0.2813, 0.8782], ["O", 0.8327, 0.6599, 0.9058], ["O", 0.6592, 0.7929, 0.9559], ["O", 0.6702, 0.8364, 0.649], ["O", 0.4448, 0.9775, 0.9355], ["O", 0.465, 0.3144, 0.8133], ["Hf", 0.2745, 0.8832, 0.8432], ["O", 0.8256, 0.1876, 0.6467], ["Hf", 0.334, 0.6544, 0.8099], ["O", 0.7448, 0.6003, 0.7928], ["O", 0.4139, 0.1641, 0.9087], ["O", 0.6679, 0.2672, 0.8113], ["O", 0.5796, 0.3046, 0.8578], ["O", 0.9865, 0.3515, 0.7022], ["O", 0.3694, 0.6716, 0.6442], ["O", 0.1744, 0.7947, 0.6489], ["O", 0.8936, 0.3901, 0.9076], ["O", 0.8634, 0.469, 0.855], ["O", 0.4983, 0.4951, 0.9632], ["P", 0.4427, 0.0445, 0.9064], ["Hf", 0.663, 0.9124, 0.7301], ["Hf", 0.9035, 0.5114, 0.7197], ["O", 0.5824, 0.0903, 0.8912], ["O", 0.4211, 0.1964, 0.7496], ["O", 0.3191, 0.9194, 0.8898], ["P", 0.0528, 0.9557, 0.8157], ["O", 0.2322, 0.3143, 0.7576], ["Hf", 0.2414, 0.4007, 0.8609], ["O", 0.6996, 0.9226, 0.8592], ["O", 0.6763, 0.3715, 0.9608], ["O", 0.1831, 0.5317, 0.8452], ["O", 0.9837, 0.4817, 0.9603], ["O", 0.0933, 0.6452, 0.9116], ["O", 0.7034, 0.595, 0.8443], ["O", 0.7369, 0.8332, 0.7583], ["Hf", 0.0505, 0.5367, 0.8756], ["Hf", 0.662, 0.4791, 0.6746], ["O", 0.4412, 0.0799, 0.8303], ["O", 0.2993, 0.1352, 0.6463], ["Hf", 0.4426, 0.0452, 0.7332], ["O", 0.3069, 0.4481, 0.8121], ["O", 0.3533, 0.1839, 0.9634], ["O", 0.5841, 0.01, 0.7524], ["O", 0.1638, 0.3388, 0.6467], ["Hf", 0.8982, 0.0538, 0.8632], ["O", 0.0956, 0.5753, 0.7437], ["P", 0.1037, 0.6579, 0.6666], ["O", 0.8655, 0.1841, 0.9576], ["P", 0.5322, 0.237, 0.8274], ["O", 0.9985, 0.9983, 0.6485], ["O", 0.3116, 0.0366, 0.6977], ["O", 0.1094, 0.2189, 0.8435], ["O", 0.0769, 0.7166, 0.8531], ["O", 0.3541, 0.5303, 0.7068], ["O", 0.458, 0.526, 0.8599], ["Hf", 0.4839, 0.6316, 0.9342], ["O", 0.0253, 0.5306, 0.6465], ["O", 0.2756, 0.8454, 0.7429], ["O", 0.6736, 0.7432, 0.7026], ["O", 0.185, 0.8113, 0.9613], ["O", 0.0165, 0.8139, 0.8011], ["Hf", 0.8384, 0.8311, 0.9309], ["O", 0.8441, 0.6695, 0.9604], ["Hf", 0.4997, 0.6877, 0.6728], ["Hf", 0.4703, 0.1473, 0.6678], ["O", 0.8018, 0.355, 0.7487], ["O", 0.1774, 0.9979, 0.8355], ["O", 0.1308, 0.4009, 0.8955], ["O", 0.5313, 0.7013, 0.8185], ["O", 0.9342, 0.6858, 0.7484], ["Hf", 0.5479, 0.5312, 0.8089], ["O", 0.5232, 0.5317, 0.6513], ["O", 0.6141, 0.3224, 0.6449], ["O", 0.8026, 0.0395, 0.7023], ["O", 0.3502, 0.6747, 0.9589], ["O", 0.2422, 0.7799, 0.8044], ["Hf", 0.3938, 0.3462, 0.7334], ["O", 0.9622, 0.5464, 0.798], ["O", 0.455, 0.4503, 0.9114], ["O", 0.9953, 0.9198, 0.7014], ["O", 0.4937, 0.0163, 0.645], ["O", 0.6379, 0.7127, 0.9017], ["O", 0.3999, 0.7056, 0.9033], ["Hf", 0.5314, 0.7508, 0.8653], ["Hf", 0.1445, 0.2671, 0.7946], ["Hf", 0.8383, 0.8492, 0.6741], ["O", 0.0094, 0.6683, 0.689], ["Hf", 0.3015, 0.673, 0.7286], ["O", 0.4898, 0.3374, 0.6948], ["Hf", 0.8898, 0.6319, 0.8274], ["Hf", 0.4914, 0.3266, 0.9395], ["O", 0.3578, 0.6583, 0.7679], ["Hf", 0.7364, 0.6605, 0.7503], ["Hf", 0.1587, 0.0671, 0.6813]]}, "definitions": "The barrier for holes is the channel's valence edge less the insulator's, and that for electrons is the insulator's conduction edge less the channel's. By our own rule, the glass's valence edge passes over one filled level for every 20 anions, which in oxides usually puts it 0.2 to 0.7 eV under the highest, and with nitrogen can put it further. Its conduction edge passes over up to as many empty levels that are spread over fewer than ten atoms.", "run_times": ["r²SCAN and HSE06 on the channel's crystal (4 atoms): 11 s on 16 vCPUs (Intel Xeon).", "melt, quench and vibrations of the glass with PET-MAD, 6 runs (110 atoms): 2,249 to 2,726 s each on 4 vCPUs (AMD EPYC).", "r²SCAN relaxation of the glass in the DFT code, 6 runs (110 atoms): 255 to 842 s each on 16 vCPUs (AMD EPYC).", "levels of the glass in the DFT code, once with HSE06 and twice with dielectric-dependent PBE0, 6 runs (110 atoms): 584 to 987 s each on 16 vCPUs (AMD EPYC, Intel Xeon).", "melt and quench of the insulator on the channel with PET-MAD, 10 runs (287 atoms): 633 to 1,623 s each on 16 vCPUs (AMD EPYC, Intel Xeon).", "r²SCAN relaxation of the stack in the DFT code, 10 runs (377 atoms): 579 to 1,246 s each on 16 vCPUs (AMD EPYC)."]}